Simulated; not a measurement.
{"formula": "Sc4MgC2Se", "space_group": "P-6m2", "property": "magnetic ground state among collinear orders", "method": {"name": "r²SCAN", "program": "dft", "known_error": "On metals with no moment on V to Ni or in an f shell in our tests, it told rightly whether a magnet has a net moment or is an antiferromagnet in 4 of 7, gave moments to 7 of 18 that have no magnetic order, and made weak magnets' moments several times too large."}, "notes": ["The moments are spins alone, and a site's is that within a sphere whose radius is about 0.4 of its atom's shortest bond.", "A label such as Sc1 counts that element's sites, in the structure's order."], "caution": "Some of these results are doubtful; see the notes after them.", "values": {"magnetic_order": "antiferromagnetic", "kind_of_order_is_decided_in_this_method": false, "net_moment_μB_per_formula_unit": 0.0, "site_moments_μB": {"Sc1": [0.02, -0.02], "Sc2": [0.1, -0.1], "C": [0.01, -0.01]}, "list_of_orders": [{"order": "spins opposed in none of the Mg–Mg pairs at 3.43 Å, none of the Sc2–Sc2 pairs at 5.65 Å and all at 8.57 Å", "energy_meV_per_magnetic_atom": -0.7}, {"order": "the ground state's order (spins opposed in all of the Sc2–Sc2 pairs at 5.65 Å and none at 8.57 Å)", "energy_meV_per_magnetic_atom": -0.4}, {"order": "parallel spins", "energy_meV_per_magnetic_atom": 0}]}, "structure": {"cell": {"a": 3.424, "c": 14.283}, "sites": [["Sc", "2g", 0, 0, 0.3684], ["Sc", "2h", "1/3", "2/3", 0.1988], ["Mg", "1a", 0, 0, 0], ["C", "2i", "2/3", "1/3", 0.2815], ["Se", "1d", "1/3", "2/3", 0.5]], "relaxed_in": "r²SCAN", "starting_structure": "a calculated one from the Open Quantum Materials Database"}, "ground_state": {"method": "r²SCAN", "program": "dft", "energy_above_hull_meV_per_atom": 29}, "notes_on_the_results": {"notes": ["By their coarse meshes of k-points, the list's energies can be several meV off.", "The magnetic order is undecided, since the lowest states are too close to rank with confidence. One of them has a net moment of 1.0 μB per formula unit, and the values are for another. Spins are parallel out to 3.42 Å, and opposed in all of the Sc2–Sc2 pairs at 5.68 Å and in none at 5.93 Å. Each spin is spread over several atoms or lies between them. The spin density's absolute value adds up to 1.02 μB per formula unit, and the moments within atomic spheres, without their signs, to 0.24. The state that counts as parallel spins has a net moment of 1.01 μB per formula unit. DFT often gives a metal weak moments that the real one lacks, so this one's may not be real.", "This is the lowest state found from six collinear starts. The list's distances and energies, per magnetic atom, are from rougher runs with fewer k-points, on the structure relaxed from parallel spins. With the two compared states relaxed and with the full k-points, this state lies 7.5 meV per magnetic atom below parallel spins. Most of the moment lies outside the spheres of the atoms that count as magnetic, so these energies aren't couplings between those atoms' spins. The list leaves out the starts that lost their opposed spins, or that were compared only on other k-points, and some higher states. With the full k-points, the start that is lowest in the list ends 4.9 meV per magnetic atom above this order, before either is relaxed. The atoms that count as magnetic here are half of the Sc."]}}